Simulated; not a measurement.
{"formula": "CsPu3F10", "space_group": "C2/m", "property": "relaxed structure and formation energy", "method": {"name": "r²SCAN+U (U = 1 eV on Pu)", "program": "dft", "known_error": "On 18 oxides and halides of Np and Pu in our tests, each left out of the fit of its elements' energies, it missed measured formation enthalpies by 0.04 eV per atom on average, but, partly against estimated enthalpies, it put some halides 0.05 to 0.27 too low."}, "notes": ["A learned potential took the relaxation's first steps, and DFT finished it. No distortion of lower symmetry was looked for, except any that an order of spins or orbitals brings, so the crystal may be unstable against one.", "The values with spin–orbit coupling rest on a further run, with no atom moved and the spins started along c. All the others leave it out.", "The hull is built from a list of measured and predicted phases of these elements, in the same method. Most of those were relaxed by a learned potential and then loosely by DFT, which in a few left the potential's cell as it was.", "The energies of the metals with a U, and of O₂, F₂ and Cl₂, each have a shift that is fitted to measured formation enthalpies.", "The density takes Pu's mass number as 244.", "A label such as Pu1 counts that element's sites, in the structure's order.", "The formation energy is relative to bcc Cs, Pu's fitted energy and F₂'s fitted energy.", "The moments on plutonium are the spins alone, without the orbital moment, which opposes the spin and is usually as large or larger. The real moments on plutonium, and their order, may be quite different, or they may vanish. With five 5f electrons plutonium's real moment is about 1 μB at most, and with six it is zero, so a larger spin here doesn't mean a larger real moment.", "Plutonium has no stable isotope, so this crystal is radioactive.", "The formation energy isn't corrected for spin–orbit coupling.", "In our tests on NpO₂ and PuO₂, the gap in r²SCAN+U was 0.9 to 1.4 eV too narrow (against the measured gaps in McCleskey et al., J. Appl. Phys. 113, 013515, 2013).", "With spin–orbit coupling a gap in r²SCAN+U is usually too narrow, so it needn't be nearer the real one than the gap without.", "r²SCAN+U can choose the wrong magnetic order, or give one to a crystal that really has none."], "caution": "Some of these results are doubtful; see the notes after them.", "values": {"formation_energy_eV_per_atom": -4.013, "energy_above_hull_meV_per_atom": 32, "band_gap_eV": 1.73, "gap_is_direct": true, "least_direct_gap_eV": 1.73, "density_g_per_cm3": 7.68, "volume_Å3_per_atom": 16.29, "magnetic_order": "ferromagnetic", "kind_of_order_is_decided_in_this_method": false, "net_moment_μB_per_formula_unit": 15.0, "band_gap_with_spin_orbit_eV": 1.59, "dimensions_of_bonding": 3, "is_polar": false, "nearest_neighbours_Å": {"Pu–F": 2.3, "Cs–F": 2.95}, "neighbours": {"Cs": "16 F (4 at 2.95 to 2.97 and 12 at 3.35 to 3.42 Å)", "Pu1 and Pu2": "8 F at 2.30 to 2.58 Å [PuF₈ square antiprism]", "F1, F4, F6 and F7": "2 Pu at 2.30 to 2.38 Å (149 to 150° apart) and 2 Cs at 3.35 to 3.42 Å", "F2, F3 and F5": "3 Pu at 2.43 to 2.58 Å and 1 Cs at 2.95 to 2.97 Å"}, "lowest_mixture_of_other_formulas": [{"formula": "PuF3", "space_group": "P6_3cm", "share_of_atoms": 0.714, "formation_energy_eV_per_atom": -4.229, "structure_is_by_analogy": true}, {"formula": "Cs2PuF5", "space_group": "Pnma", "share_of_atoms": 0.286, "formation_energy_eV_per_atom": -3.586, "structure_is_from": "Alexandria"}], "energy_above_that_mixture_meV_per_atom": 32}, "structure": {"cell": {"a": 14.957, "b": 8.633, "c": 8.646, "beta": 125.17}, "sites": [["Cs", "4i", 0.2501, 0, 0.252], ["Pu", "4i", 0.239, 0, 0.7234], ["Pu", "8j", 0.0086, 0.2399, 0.7491], ["F", "4g", 0, 0.1707, 0], ["F", "4i", 0.1059, 0, 0.3825], ["F", "4i", 0.1111, 0, 0.8329], ["F", "4i", 0.4975, 0, 0.6682], ["F", "8j", 0.1094, 0.2195, 0.6069], ["F", "8j", 0.1639, 0.3292, 0.3303], ["F", "8j", 0.17, 0.3375, 0.0072]], "relaxed_in": "r²SCAN+U (U = 1 eV on Pu)", "before_relaxation": {"source": "a calculated one from the Alexandria database", "space_group": "Fm-3m", "cell": {"a": 12.282}, "sites": [["Cs", "8c", 0.25, 0.25, 0.25], ["Pu", "24e", 0.2599, 0, 0], ["F", "32f", 0.39, 0.39, 0.39], ["F", "48h", 0, 0.1643, 0.1643]]}}, "notes_on_the_results": {"notes": ["The lowest orders that were compared lie within 1 meV per magnetic atom of each other, so in this method the crystal would order only below about 10 K, if at all, unless other pairs of spins couple more strongly.", "The crystal's relaxation began in space group Fm-3m with 28 atoms in the primitive cell, and didn't keep that symmetry.", "Through its 8 F, each Pu shares edges with 4 Pu, and corners with 4 Pu. That count leaves out Cs.", "No other structure of this formula was found to lie lower.", "The magnetic order is undecided, since the lowest states are too close to rank with confidence.", "Occupations of the f shells' natural orbitals, out of 1 for each spin, with U = 1 eV on Pu: Pu1, majority 0.99 × 5, 0.04 × 2 and minority 0.03 × 2, 0.02 × 4, 0.01; Pu2, majority 0.99 × 5, 0.04 × 2 and minority 0.03 × 2, 0.02 × 4, 0.01. These 5f orbitals are found without spin–orbit coupling, which would mix them, so the real states are combinations of them.", "The electrons with a U may settle in several states, and this is the lowest that a search found in this cell. The orbitals with a U have less symmetry than the starting structure, and the atoms were free to follow. An order of f orbitals can distort a crystal far more here than it really does.", "The band gap is direct, at a point near k = (0.97, 0.36, −0.49). Both edges of the gap belong to the majority spin. The valence bands are as high at the zone-boundary point k = (0.5, 0.5, −0.5), to within 0.01 eV. The conduction bands are as low at the zone-boundary point k = (0.5, 0.5, 0), to within 0.01 eV. Here k is in the reciprocal axes of the conventional cell."]}, "run_times": {"relaxation_and_ground_state": ["The learned potential PET-OMat, first guess at the structure, which DFT may not use (28 atoms): 15 s on 4 vCPUs (Intel Xeon).", "r²SCAN+U single point, 2 runs (28 atoms, 3×3×3 k-mesh, spin-polarised): 62 s to 4.0 min each on 4 vCPUs (Intel Xeon).", "r²SCAN+U single point, 33 runs (spin-polarised): from 78 s (28 atoms, 3×3×3 k-mesh, light settings) to 11 min (56 atoms, 12 k-points, light settings) on 16 vCPUs, summing to 2.6 h.", "r²SCAN+U search for the lowest filling of the orbitals, 3 runs (28 atoms, spin-polarised, light settings): from 5.0 min (8 k-points) to 44 min (2×2×2 k-mesh) on 4 vCPUs (Intel Xeon), summing to 63 min.", "r²SCAN+U relaxation, 7 runs (spin-polarised): from 16 min (28 atoms, 3×3×3 k-mesh, 11 steps) to 40 min (28 atoms, 120 k-points, 4 steps) on 16 vCPUs (Intel Xeon), summing to 3.1 h.", "r²SCAN+U single point with band energies, 3 runs (28 atoms, spin-polarised): from 2.0 min (3×3×3 k-mesh, bands at 16 k-points) to 10 min (120 k-points, bands at 74 k-points) on 16 vCPUs (Intel Xeon), summing to 19 min.", "r²SCAN+U+SOC single point with band energies (28 atoms, 3×3×3 k-mesh, bands at 16 k-points): 28 min on 16 vCPUs (Intel Xeon).", "r²SCAN+U+SOC single point with band energies (28 atoms, 3×3×3 k-mesh, with a search for the band edges over many further k-points): 73 min on 32 vCPUs (Intel Xeon).", "Together these used 147 vCPU-hours."]}}